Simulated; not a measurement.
{"formula": "NaInTe2", "space_group": "I4/mcm", "property": "the band gap in LAK, TASK, mTASK or HLE17, semilocal stand-ins for a hybrid", "method": {"name": "a meta-GGA made for gaps, starting from the crystal as relaxed in r²SCAN+rVV10", "program": "VASP 6.6.1", "settings": {"functional": "TASK"}, "run_in": "TASK", "in_general": "Each meta-GGA is self-consistent on the ground state's structure and magnetic order, without spin–orbit coupling. Against measured gaps, our mean signed errors for s–p semiconductors and for insulators over 4.5 eV were: TASK +0.1 and −0.5 eV, mTASK +0.4 and +0.5, LAK −0.2 and −2.4, HLE17 −0.3 and −1.7, and r²SCAN −0.6 and −2.5. All were low for oxides with empty d shells, and TASK averaged −0.7 in oxides and fluorides. VASP gives the levels, and our own scripts find the band edges. Any check in GPAW calls Libxc through a wrapper of our own for LAK and HLE17, and makes some of its PAW files afresh."}, "structure": {"cell": {"a": 8.279, "c": 7.198}, "sites": [["Na", "4a", 0, 0, 0.25], ["In", "4b", 0, 0.5, 0.25], ["Te", "8h", 0.1855, 0.6855, 0]], "relaxed_in": "r²SCAN+rVV10", "starting_structure": "a measured one from the Crystallography Open Database"}, "values": {"band_gap_in_TASK_in_eV": 1.43, "excess_of_the_least_direct_gap_over_the_band_gap_in_TASK_in_eV": 0.18}, "notes_on_the_results": {"notes": ["Band gap in TASK, by VASP, on the structure that r²SCAN+rVV10 gave: 1.43 eV, indirect, from a point near k = (0.22, 0.22, 0) to the zone-boundary point k = (1, 0, 0). The least direct gap is 1.62 eV, at the zone-boundary point k = (1, 0, 0). Here k is in the reciprocal axes of the conventional cell.", "Band gap in r²SCAN+rVV10 itself, by our DFT code in the ground state: 0.96 eV, indirect, from a point near k = (0.19, 0.19, 0) to the zone-boundary point k = (1, 0, 0)."]}, "run_times": {"this_calculation": ["VASP, TASK ground state and band-edge search (8 atoms, 72 k-points): 2.7 min on 16 vCPUs (AMD EPYC)."]}}